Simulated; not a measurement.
{"formula": "Pd2Zn5", "space_group": "C2/c", "property": "electric field gradients and quadrupole couplings", "method": {"name": "r²SCAN", "program": "our DFT code", "known_error": "In our tests on 74 crystals, 83 quadrupole couplings of various elements lay typically 10% from the measured ones, and within 25% four times in five, though small ones can be far off."}, "notes": ["The gradients are for atoms at rest. Vzz is the tensor's principal value of largest size. A coupling is the size of eQVzz/h, for the isotope's tabulated quadrupole moment Q (Stone, IAEA, INDC(NDS)-0833, 2021). A site's number counts its element's sites in the structure's order.", "The gradient at Pd is what is left of large parts that cancel. In our repeats of gradients over 0.3 × 10²¹ V/m² that passed our other checks, our DFT code's and VASP's sizes differed by over a quarter at 3 of 36 sites of Pd and 12 of 55 of Pt."], "caution": "Some of these results are doubtful; see the notes after them.", "values": {"sites": {"Pd": {"Vzz_1e21_V_per_m2": -3.07, "asymmetry": 0.79, "isotope": "105Pd", "quadrupole_coupling_size_MHz": 49.0, "highest_NQR_line_MHz": 13.4}, "Zn1": {"Vzz_1e21_V_per_m2": 2.99, "asymmetry": 0.22, "Vzz_axis": "at 82° to its shortest bond (to Pd)", "isotope": "67Zn", "quadrupole_coupling_size_MHz": 8.82, "highest_NQR_line_MHz": 2.62}, "Zn2": {"Vzz_1e21_V_per_m2": -2.62, "asymmetry": 0.66, "Vzz_axis": "at 41° to its shortest bond (to Pd)", "isotope": "67Zn", "quadrupole_coupling_size_MHz": 7.73, "highest_NQR_line_MHz": 2.16}, "Zn3": {"Vzz_1e21_V_per_m2": 3.98, "asymmetry": 0.9, "Vzz_axis": "at 82° to its shortest bond (to Pd)", "isotope": "67Zn", "quadrupole_coupling_size_MHz": 11.7, "highest_NQR_line_MHz": 3.15}}}, "structure": {"cell": {"a": 12.209, "b": 4.647, "c": 6.942, "beta": 94.02}, "sites": [["Pd", "8f", 0.0798, 0.1776, 0.1069], ["Zn", "4e", 0, 0.6867, 0.25], ["Zn", "8f", 0.1354, 0.3252, 0.4615], ["Zn", "8f", 0.2152, 0.1574, 0.8243]], "relaxed_in": "r²SCAN", "starting_structure": "a calculated one from the Alexandria database"}, "ground_state": {"method": "r²SCAN", "program": "our DFT code", "energy_above_hull_meV_per_atom": 33, "magnetic_order": "none"}, "notes_on_the_results": {"notes": ["At Pd, a coarser mesh of k-points may change the gradient by up to a quarter, or by 0.04 × 10²¹ V/m² where it is small.", "Where the asymmetry is near 1, Vzz's sign and axis say little.", "The remaining notes are on the crystal's structure and ground state.", "Learned potentials relaxed some other structures of this formula and put them higher, and DFT didn't calculate them, so one may still be lower."]}, "run_times": {"this_property": ["Our DFT code, r²SCAN single point with electric field gradients, 2 runs (14 atoms): 20 s (480 k-points) and 35 s (1,080 k-points) on 16 vCPUs (AMD EPYC)."]}}